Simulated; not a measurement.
{"formula": "BaSr2Te3", "space_group": "Immm", "property": "band gap", "method": {"name": "HSE06, without phonons or spin–orbit coupling, but for the values that name the coupling", "program": "dft", "known_error": "In our tests on 150 semiconductors to which it gave 1 to 4 eV, HSE06 missed the measured gap by 0.3 eV on average, and was up to about 1 eV too narrow in ionic ones."}, "notes": ["HSE06's band edges were sought on its k-mesh, at points where the ground state's bands lie at or near their edges, and where its own levels pointed to a narrower gap. So a place that symmetry doesn't fix is usually taken from those bands, and is only rough.", "The change that spin–orbit coupling makes to the gap is from HSE06 made self-consistent with it.", "In our tests on 16 gaps under 4 eV, HSE06 with the coupling was 0.2 eV narrower than measured on average, and it can be 1 eV narrower in an ionic crystal.", "Coordinates of k are in the reciprocal axes of the conventional cell."], "caution": "The crystal's structure or ground state is in some doubt; see the notes after the results.", "values": {"band_gap_eV": 2.37, "gap_type": "indirect", "valence_top_at": "Γ", "conduction_bottom_at": "zone-boundary point k = (0, 0, 1)", "least_direct_gap_eV": 2.87, "least_direct_gap_at": "near k = (0, 0, 0.83)", "band_gap_with_spin_orbit_eV": 2.08, "least_direct_gap_with_spin_orbit_eV": 2.71}, "structure": {"cell": {"a": 4.791, "b": 6.804, "c": 14.397}, "sites": [["Ba", "2a", 0, 0, 0], ["Sr", "4i", 0, 0, 0.3342], ["Te", "2d", 0.5, 0, 0.5], ["Te", "4j", 0.5, 0, 0.1739]], "relaxed_in": "r²SCAN+rVV10", "starting_structure": "a calculated one from the Alexandria database"}, "ground_state": {"method": "r²SCAN+rVV10", "program": "dft", "energy_above_hull_meV_per_atom": 12, "band_gap_eV": 2.0, "band_gap_with_spin_orbit_eV": 1.73, "magnetic_order": "none"}, "notes_on_the_results": {"notes": ["The remaining notes are on the crystal's structure and ground state.", "Another structure of this formula, one from OQMD in space group P-3m1, lies 6 meV per atom below the crystal."]}, "run_times": {"this_property": ["HSE06 single point with band energies, 3 runs (6 atoms): from 7 s (16 k-points, bands at 1 k-point) to 14 s (48 k-points, bands at 3 k-points) on 16 vCPUs (AMD EPYC), summing to 33 s.", "HSE06+SOC single point with band energies (6 atoms, 16 k-points, bands at 1 k-point): 25 s on 16 vCPUs (AMD EPYC).", "Together these used 15 vCPU-minutes."]}}